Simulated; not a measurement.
{"formula": "Al3AsTe3", "space_group": "Cm", "property": "refractive index and optical absorption", "method": {"name": "r²SCAN+rVV10 by independent particles, moved to HSE06's gap, without excitons, local fields, phonons or spin–orbit coupling", "program": "dft", "known_error": "In our tests on 54 crystals with direct gaps over 1.2 eV, it missed the refractive index measured below the gap by 3% on average, while Abbe numbers were about a quarter too high, and absorption near the edge was often only half the measured."}, "notes": ["If p, d or f levels of Te form a band edge, spin–orbit coupling mixes them, which can brighten a weak or forbidden transition, though not one that parity forbids, and can shrink the spread between polarisations.", "The onsets share the error of HSE06's gap. In our tests on 150 semiconductors to which it gave 1 to 4 eV, HSE06 missed the measured gap by 0.3 eV on average, and was up to about 1 eV too narrow in ionic ones.", "Coordinates of k are in the reciprocal axes of the conventional cell.", "The remaining notes are on the crystal's structure and ground state.", "Without spin–orbit coupling, a narrow gap in r²SCAN+rVV10 of a compound of Sb, Te, Hg or Tl can be too wide as well as too narrow."], "caution": "Some of these results are doubtful; see the notes after them.", "structure": {"cell": {"a": 13.712, "b": 4.106, "c": 7.215, "beta": 99.01}, "sites": [["Al", "2a", 0, 0, 0], ["Al", "2a", 0.2459, 0, 0.7811], ["Al", "2a", 0.4973, 0, 0.5325], ["As", "2a", 0.4299, 0, 0.8302], ["Te", "2a", 0.1869, 0, 0.0964], ["Te", "2a", 0.6904, 0, 0.554], ["Te", "2a", 0.9228, 0, 0.3243]], "relaxed_in": "r²SCAN+rVV10", "starting_structure": "a guess, made by putting other elements into a known structure and scaling its cell"}, "values": {"refractive_index_at_long_wavelengths": 2.79, "electronic_permittivity": 7.77, "refractive_index_at_589_nm": 3.07, "refractive_index_at_589_nm_by_polarisation": {"along b": 2.99, "along c": 3.09, "perpendicular to the bc plane": 3.14}, "birefringence_at_long_wavelengths": 0.09, "birefringence_at_589_nm": 0.151, "abbe_number": null, "onset_of_direct_absorption_at_1_per_μm_eV": 2.32, "onset_above_band_gap_eV": 1.12, "onset_of_direct_absorption_at_10_per_μm_eV": 3.2, "direct_absorption_at_589_nm_per_μm": 0.44, "efficiency_of_an_ideal_solar_cell_0.5_μm_thick_by_direct_absorption_percent": 11.4}, "ground_state": {"method": "r²SCAN+rVV10", "program": "dft", "energy_above_hull_meV_per_atom": 23, "magnetic_order": "none"}, "notes_on_the_results": {"notes": ["Every transition is moved up by 0.36 eV, which makes the least direct gap 1.31 eV, as in HSE06. The band gap in HSE06 is 1.20 eV, and without phonons nothing is absorbed between the two.", "The transition across r²SCAN+rVV10's least direct gap, at the zone-boundary point k = (1, 0, 0), is weak: its Kane energy 2|p|²/m is 0.02 eV, as a mean over polarisations. The first transition at that point whose mean Kane energy is 1 eV or more lies 1.77 eV higher.", "Direct absorption that is under 1 per μm, but can still matter in a thick piece, begins at the least direct gap of 1.31 eV.", "Some polarisation reaches 1 per μm at 1.92 eV, and at 2.48 eV all of them do, a spread of 0.56 eV. The first polarisation lies along b and the last at 21° from c, 90° apart. In between, the strongest absorption falls back to 0.96 per μm, at 2.14 eV.", "Up to 8 eV, the mean ε₂, smoothed, has a peak of 20 at 4.8 eV.", "Light of 589 nm lies above the direct gap, so the index there is the real part of a complex one, which we haven't tested and which can change fast with the wavelength. The mean index rises by 0.2498 from 656 to 486 nm, for an Abbe number of 8.3, which doesn't count, since the crystal absorbs at or near those wavelengths.", "Sunlight (AM1.5G) offers 39.8 mA/cm² above the band gap of 1.20 eV, of which a film 500 nm thick on a mirror, with no reflection at its front, absorbs 14.1 by direct transitions. With only the radiative loss of a perfect absorber with that gap, a film's efficiency would be 11.4%.", "Spin–orbit coupling, which is left out, narrows the least direct gap by 0.05 eV, and may move the onsets by as much.", "The remaining notes are on the crystal's structure and ground state.", "Another structure of this formula, one built by analogy in space group Pmn2_1, lies 7 meV per atom below the crystal."]}, "run_times": {"this_property": ["HSE06 single point with band energies (7 atoms, 80 k-points, bands at 4 k-points): 33 s on 16 vCPUs (AMD EPYC).", "r²SCAN+rVV10 single point with independent-particle optics, 2 runs (7 atoms, 160 k-points): 33 s (1 k-point for the optics, 12 empty bands) and 6.2 min (37 empty bands) on 4 vCPUs (AMD EPYC).", "Together these used 36 vCPU-minutes."]}}